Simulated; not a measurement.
{"formula": "DyOF", "space_group": "R-3m", "property": "point defect", "of": {"defect": "F on O's site"}, "method": {"name": "r²SCAN supercell at one k-point, searched from several starting structures in PBEsol, relaxed in VASP, given its energies by single points in our DFT code, corrected for its size, and set against HSE06's band edges", "program": "VASP 6.6.1 for the supercells' structures, with our DFT code for their energies, our DFT code for the band edges and the permittivity, and pydefect 0.10.1 for the correction", "known_error": "This sort of defect wasn't checked systematically, but donors' levels deeper than 0.1 eV were 0.4 eV from measured ones on average, and anion vacancies' 0.6 eV; formation energies were 0.5 eV off for Schottky and Frenkel pairs, nearly all in halides, and a like calculation of neutral oxygen vacancies was 0.8 eV off. All those tests but the oxygen vacancies' had VASP's energies for the supercells, and not our DFT code's. The cells weren't relaxed again in our DFT code, which would usually change the energies only slightly."}, "notes": ["Charges from +1 to −1 were calculated, in a supercell of 66 atoms whose images lie 10.0 Å apart. There, at one mean-value k-point, away from Γ, VASP relaxed ten defect structures with PBEsol, and then, with r²SCAN, the best at each charge that the defect held. A relaxation stops, often at its first step in the second functional, once it is predicted to gain under 4 meV more in the first or 8 meV in the second, and that gain is counted. One that runs out of steps may have up to 50 meV left. The size correction (after Kumagai and Oba) uses a static permittivity of 11.8 to 12.5 by axis.", "Aligned by the mean electrostatic potential, HSE06's valence-band top lies 0.73 eV below r²SCAN's, and its conduction-band bottom 0.37 eV above r²SCAN's, whose gap is 5.56 eV with the supercell's settings. The 4f electrons of Dy are held in the core, so any band edge, level or trapping that they would bring is left out. Unless it is said below, a deep level stays put while those edges move, so its depth changes by that edge's shift.", "The remaining notes are on the crystal's structure and ground state.", "Dy is calculated as trivalent, with its 4f electrons held in the core, so their moment and levels are left out. Its PAW file is pslibrary's, regenerated with an added f projector that was set by agreement with VASP.", "The gap in r²SCAN is usually too narrow, but the 4f levels that are left out, above all Pr's and Tb's, can really lie inside a wide gap, and make the real one narrower still."], "caution": "Some of these results are doubtful; see the notes after them.", "structure": {"cell": {"a": 3.789, "c": 18.845}, "sites": [["Dy", "6c", 0, 0, 0.2417], ["O", "6c", 0, 0, 0.1213], ["F", "6c", 0, 0, 0.3696]], "relaxed_in": "r²SCAN", "starting_structure": "a calculated one from the Materials Project"}, "values": {"host_band_gap_eV": 6.66, "stable_charges": null, "transition_levels": [{"charges": "+1/0", "above_valence_band_eV": null, "below_conduction_band_eV": null}], "formation_energy_with_fermi_level_at_valence_band_top_eV": {"+1": -4.85, "0": null}, "formation_energy_with_fermi_level_in_mid_gap_eV": -1.52, "growth_for_these_energies": {"favours_the_defect": "most", "chemical_potentials_from_elements_at_0_K_eV": {"F": -6.09, "O": -6.69}, "in_equilibrium_with": ["elemental Dy", "solid Dy₃O₂F₅ (structure by analogy)"]}, "opposite_growth": {"chemical_potentials_from_elements_at_0_K_eV": {"F": -3.55, "O": -1.1}, "in_equilibrium_with": ["O₂ gas at 1000 K and 1 bar", "solid Dy₂O₃ from the Materials Project"], "adds_to_formation_energy_eV": 3.05}}, "ground_state": {"method": "r²SCAN", "program": "our DFT code", "energy_above_hull_meV_per_atom": 0, "magnetic_order_without_4f_moments": "none"}, "notes_on_the_results": {"notes": ["The formation energies and levels are from single points in our DFT code with r²SCAN, at the same k-point, on the structures that VASP relaxed: the perfect cell's and the defect's at charges of +1, 0 and −1. The elements' energies are our DFT code's too, as the chemical potentials are. The structures, the spins, the orbitals that decide which states count and the trapped electron's binding are VASP's. So are r²SCAN's own gap and band edges above. Our DFT code holds the 4f electrons of Dy in the core too, with an f projector that was set by agreement with VASP.", "The level (+1/0) isn't settled: at a charge of 0, the search for a trapped electron found only one that has at most a quarter of its orbital on any one atom, and whose depth this method can't give.", "At a charge of +1, it has 4 Dy at 2.37 to 2.43 Å, 3 F at 2.60 Å and 3 O at 2.72 Å, where O had 4 Dy at 2.26 Å, 3 F at 2.71 Å and 3 O at 2.78 Å. At a charge of −1, it has 4 Dy at 2.34 to 2.50 Å, 3 F at 2.60 Å and 3 O at 2.67 to 2.72 Å, where O had 4 Dy at 2.26 Å, 3 F at 2.71 Å and 3 O at 2.78 Å.", "These further numbers aren't settled. A state at a charge of 0 isn't counted, since a carrier might trap itself more deeply. If it is counted, then by r²SCAN's own states, at +1, 0 and −1, (+1/0) lies 0.85 eV below the conduction-band bottom, and (0/−1) lies 0.76 eV below the conduction-band bottom. At a charge of 0 the search for a trapped electron found one that is bound by 0.98 eV, but only 12% of it lies on its leading atom. The distortion that traps the electron costs 1.30 eV, so that its light would peak at 4.38 eV.", "At a charge of −1, but for the move of the conduction-band bottom to HSE06's, electrons are bound hardly more deeply than in the perfect crystal, if at all, and may lie on the host. So that charge isn't counted. Whether a charge more negative than 0 is stable isn't known, since that turns on an energy that this method can't give.", "These numbers aren't settled, and are only for information. The charges that came out stable are +1 and −1. With the Fermi level at the valence-band top, the formation energy came out at 1.70 eV or less at a charge of 0 and 6.86 eV at −1. A bound isn't a run's energy, but that of the next charge with a weakly bound carrier added. Counted from the valence-band top, the runs put the level (+1/−1) at 5.86 eV.", "F₂ and O₂ are taken as no richer than at 1000 K and 1 bar, and all else is at 0 K. With the Fermi level less than 4.85 eV above the valence-band top its energy is below zero, so it would form until it had pushed the Fermi level back.", "Only the nearest neighbours are listed, so longer bonds may be left out. HSE06 often makes so wide a gap too narrow, by a few tenths of an eV or, in the widest, by over 2 eV, so levels may lie further from one edge or both than is given, and one just inside the true gap may be missed. The edges' error also passes into the formation energies of charged states, and of those with a shallow or localised carrier."]}, "run_times": {"this_property": ["Our DFT code, r²SCAN single point (6 atoms, 108 k-points): 5 s on 4 vCPUs (Intel Xeon).", "Our DFT code, HSE06 single point with band energies (6 atoms, 64 k-points, bands at 2 k-points): 18 s on 16 vCPUs (AMD EPYC).", "Our DFT code, r²SCAN single point with band energies (6 atoms, 256 k-points, bands at 4 k-points): 9 s on 4 vCPUs (AMD EPYC).", "Our DFT code, r²SCAN DFPT Γ-point phonons, permittivity and Born charges with their ground state (6 atoms, 108 k-points): 36 s on 4 vCPUs (AMD EPYC 9R45).", "pydefect, finite-size charge corrections, 13 runs: 2 to 3 s each on 4 vCPUs, summing to 30 s.", "Our DFT code, r²SCAN single point, 4 runs (66 atoms, 1 k-point): from 7 s (charged cell) to 12 s (spin-polarised) on 16 vCPUs (Intel Xeon), summing to 36 s.", "Its runs, timed or not, include those on the perfect crystal, and any on an element, but not those behind its hull of competing phases."]}}